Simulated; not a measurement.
{"formula": "Ti2GaN", "space_group": "P6_3/mmc", "property": "the elastic constants, and the bulk, shear and Young's moduli", "method": {"name": "small strains, starting from the crystal as relaxed in r²SCAN", "program": "our DFT code", "run_in": "r²SCAN", "as_run": ["Our DFT code strained the relaxed crystal, in r²SCAN."], "in_general": "The cell is strained slightly along each independent direction, its atoms are relaxed, and the elastic constants are read from the stresses, in the ground state's own method and magnetic order. The moduli are Hill's means for a dense polycrystal at 0 K. They say how a perfect crystal gives at first, and nothing of when it yields or breaks. Our DFT code, VASP or ABINIT gives the forces and stresses, and our own scripts fit the constants to them. Outside our DFT code they also relax the atoms, and they correct VASP's stress for its cutoff."}, "notes": ["Our DFT code strained the relaxed crystal, in r²SCAN."], "structure": {"cell": {"a": 2.998, "c": 13.253}, "sites": [["Ti", "4f", "1/3", "2/3", 0.5869], ["Ga", "2c", "1/3", "2/3", 0.25], ["N", "2a", 0, 0, 0]], "relaxed_in": "r²SCAN", "starting_structure": "a calculated one from the Materials Project"}, "values": {"bulk_modulus_in_GPa": 172, "shear_modulus_in_GPa": 120, "Young's_modulus_in_GPa": 292}, "notes_on_the_results": {"notes": ["Elastic constants in GPa (atoms relaxed under strains of about 2%, x along a and y in the plane of a and b): C₁₁ = 326, C₁₂ = 81.9, C₁₃ = 106, C₃₃ = 303, C₄₄ = 131.", "A polycrystal, by Hill's mean: bulk modulus 172 GPa, shear modulus 120 GPa, Young's modulus 292 GPa, Poisson's ratio 0.22."]}, "run_times": {"this_calculation": ["Our DFT code, r²SCAN relaxation in a fixed cell for the elastic constants, 2 runs (8 atoms, 2,645 k-points, 3 steps): 63 to 79 s each on 4 vCPUs (Intel Xeon Platinum 8488C).", "Our DFT code, r²SCAN relaxation in a fixed cell for the elastic constants (8 atoms, 2,645 k-points, 5 steps): 31 s on one H100 GPU.", "Our DFT code, r²SCAN relaxation in a fixed cell for the elastic constants (8 atoms, 2,645 k-points, 5 steps): 75 s on 16 vCPUs (AMD EPYC).", "Together these used 29 vCPU-minutes and 31 s of an H100."]}}